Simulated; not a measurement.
{"formula": "KNi2S3", "space_group": "R-3m", "property": "effective masses", "method": {"name": "r²SCAN without spin–orbit coupling or phonons, as the bare bands' conductivity masses, averaged over each edge's carriers at 300 K", "program": "The DFT code and BoltzTraP2 26.3.1"}, "notes": ["A carrier's mass is the harmonic mean over directions.", "The distance to the next band is the least at one k-point, among the states within 0.1 eV of the edge.", "Coordinates of k are in the reciprocal axes of the conventional cell."], "caution": "Some of these results are doubtful; see the notes after them.", "values": {"electron_mass_mₑ": 0.52, "electron_masses_by_direction_mₑ": {"in the ab plane": 0.41, "along c": 1.2}, "electron_density_of_states_mass_mₑ": 1.2, "effective_density_of_conduction_states_at_300_K_per_cm3": 3.2e+19, "conduction_bottom_at": "zone-boundary point k = (0, 0.5, 1)", "distance_to_the_next_conduction_band_eV": 0.47, "hole_mass_mₑ": 5.6, "hole_masses_by_direction_mₑ": {"in the ab plane": 4.7, "along c": 8.7}, "hole_density_of_states_mass_mₑ": 15, "effective_density_of_valence_states_at_300_K_per_cm3": 1.5e+21, "valence_top_at": "zone-boundary point k = (0, 0.5, 1)", "distance_to_the_next_valence_band_eV": 0.0}, "structure": {"cell": {"a": 6.598, "c": 19.33}, "sites": [["K", "6c", 0, 0, 0.1936], ["Ni", "3a", 0, 0, 0], ["Ni", "9e", 0.5, 0, 0], ["S", "18h", 0.1623, 0.8377, 0.6082]], "relaxed_in": "r²SCAN", "starting_structure": "a calculated one from the Alexandria database"}, "ground_state": {"method": "r²SCAN", "program": "dft", "energy_above_hull_meV_per_atom": 13, "magnetic_order": "none"}, "notes_on_the_results": {"notes": ["HSE06 puts the valence top near k = (0.25, 0.25, 0), so the holes' masses may differ from these.", "The gap of these bands, 0.75 eV, is well under HSE06's with spin–orbit coupling, 1.42, but HSE06 can overstate the gaps of such compounds, so either may be the nearer.", "The remaining notes are on the crystal's structure and ground state.", "At its size, the gap in r²SCAN is typically 20 to 40% too narrow, by our tests, and can be under half the real one."], "on_the_method": {"known_error": "We have no test on bands as narrow as its holes', whose masses depend strongly on the functional, and whose real carriers often hop as small polarons."}}, "run_times": {"this_property": ["r²SCAN single point with band energies, 2 runs (12 atoms, 100 k-points): 7 s (bands at 32 k-points) and 11 s (bands at 1 k-point) on 4 vCPUs.", "r²SCAN single point with band energies, 5 runs (12 atoms, 100 k-points): from 6 s (bands at 95 k-points) to 21 s (bands at 320 k-points) on 16 vCPUs (Intel Xeon), summing to 66 s.", "BoltzTraP2, band interpolation and Boltzmann transport (12 atoms, 7 bands, 550 irreducible k-points): 21 s on 4 vCPUs (AMD EPYC).", "Together these used 20 vCPU-minutes."]}}